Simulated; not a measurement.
{"formula": "La2ScIn2", "space_group": "P4/mbm", "property": "altermagnetism and spin splitting", "method": {"name": "r²SCAN", "program": "dft", "known_error": "Its classing of a given order agreed with a second analysis for all 137 antiferromagnets in our tests, so it is as sure as the calculated order and structure."}, "notes": ["The remaining notes are on the crystal's structure and ground state.", "r²SCAN can give a metal moments that are too large, or that the real one lacks, and can choose the wrong order."], "caution": "The crystal's structure or ground state is in some doubt; see the notes after the results.", "structure": {"cell": {"a": 8.066, "c": 4.802}, "sites": [["La", "4g", 0.1672, 0.6672, 0], ["Sc", "2b", 0, 0, 0.5], ["In", "4h", 0.3672, 0.8672, 0.5]], "relaxed_in": "r²SCAN", "starting_structure": "a calculated one from the Alexandria database"}, "values": {"is_altermagnet": false, "largest_spin_moment_within_a_sphere_μB": 0.18, "best_other_order_less_best_altermagnet_meV_per_magnetic_atom": -16}, "ground_state": {"method": "r²SCAN", "program": "dft", "energy_above_hull_meV_per_atom": 56, "magnetic_order": "antiferromagnetic", "kind_of_order_is_decided_in_this_method": false}, "notes_on_the_results": {"notes": ["In the calculated order, spins are parallel out to 4.80 Å, and opposed in half of the Sc–Sc pairs at 5.70 Å and in half at 7.46 Å. The real crystal's pattern can be another.", "It isn't an altermagnet, since a translation takes one spin's atoms to the other's, which makes the two spins' bands the same at every k-point. Of the orders that were searched, the best altermagnet lies 16 meV per Sc higher. That compares the best order of each sort on the structure and k-points of the search's rougher runs, and so leaves out what each gains by relaxing.", "The remaining notes are on the crystal's structure and ground state.", "The magnetic order is undecided, since the lowest states are too close to rank with confidence."]}}